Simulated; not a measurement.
{"formula": "CuAl2Se4", "space_group": "P-42m", "property": "relaxed structure and formation energy", "method": {"name": "r²SCAN", "program": "dft", "known_error": "On compounds other than oxides and halides in our tests, it missed measured formation enthalpies by 0.06 eV per atom and volumes by 1.6% on average. Its competing phases and elements may have used any of our builds. Put on one zero, their energies agreed within 0.13 meV per atom in nine of ten, but about one magnetic run in fifty ended in another state."}, "notes": ["A learned potential took the relaxation's first steps, and DFT finished it. No distortion of lower symmetry was looked for, except any that an order of spins or orbitals brings, so the crystal may be unstable against one.", "The hull is built from a list of measured and predicted phases of these elements, in the same method. Most of those were relaxed by a learned potential and then loosely by DFT, which in a few left the potential's cell as it was.", "In our tests the cohesive energies of 22 transition metals missed by 0.4 eV per atom on average, and a compound carries its elements' errors in proportion.", "The states at the Fermi level are averaged over about 0.1 eV.", "The formation energy is relative to fcc Cu, fcc Al and trigonal Se."], "values": {"formation_energy_eV_per_atom": -0.748, "energy_above_hull_meV_per_atom": 43, "cohesive_energy_eV_per_atom": 3.77, "band_gap_eV": 0.0, "states_at_fermi_level_per_eV_per_atom": 0.6, "unenhanced_sommerfeld_coefficient_mJ_per_K2_per_mol_of_atoms": 1.42, "density_g_per_cm3": 4.4, "volume_Å3_per_atom": 23.38, "magnetic_order": "none", "dimensions_of_bonding": 3, "is_polar": false, "nearest_neighbours_Å": {"Al–Se": 2.4, "Cu–Se": 2.42}, "neighbours": {"Cu": "4 Se at 2.42 Å [CuSe₄ tetrahedron]", "Al": "4 Se at 2.40 Å [AlSe₄ tetrahedron, angles 103 to 116°]", "Se": "2 Al at 2.40 Å and 1 Cu at 2.42 Å"}, "shortest_distances_of_other_pairs_Å": {"Al–Al": 3.74, "Cu–Al": 3.94}, "lowest_mixture_of_other_formulas": [{"formula": "CuAl5Se8", "space_group": "C2", "share_of_atoms": 0.5, "formation_energy_eV_per_atom": -0.935, "structure_is_by_analogy": true}, {"formula": "CuAlSe2", "space_group": "I-42d", "share_of_atoms": 0.429, "formation_energy_eV_per_atom": -0.753, "structure_is_from": "the Materials Project"}, {"formula": "Se", "share_of_atoms": 0.071}], "energy_above_that_mixture_meV_per_atom": 43}, "structure": {"cell": {"a": 5.294, "c": 5.841}, "sites": [["Cu", "1a", 0, 0, 0], ["Al", "2f", 0.5, 0, 0.5], ["Se", "4n", 0.261, 0.261, 0.2435]], "relaxed_in": "r²SCAN", "before_relaxation": {"source": "a calculated one from the Alexandria database", "space_group": "P-42m", "cell": {"a": 5.328, "c": 5.911}, "sites": [["Cu", "1a", 0, 0, 0], ["Al", "2f", 0.5, 0, 0.5], ["Se", "4n", 0.2622, 0.2622, 0.2432]]}}, "notes_on_the_results": {"notes": ["Through its 4 Se, Cu shares corners with 8 Al. Through its 4 Se, Al shares corners with 4 Cu and 4 Al (Al–Se–Al 103°).", "Another structure of this formula, one from Alexandria in space group I-42m, lies 2 meV per atom below the crystal, which counts as a tie, and has nearly the same volume.", "No lower state came from starting with parallel or opposed spins."]}, "run_times": {"relaxation_and_ground_state": ["The learned potential PET-MAD, first guess at the structure, which DFT may not use (7 atoms): 11 s on 4 vCPUs (Intel Xeon).", "r²SCAN single point, 12 runs: from 7 s (7 atoms, 200 k-points, light settings) to 33 s (14 atoms, 5×5×5 k-mesh, spin-polarised, light settings) on 4 vCPUs (AMD EPYC), summing to 3.4 min.", "r²SCAN relaxation (7 atoms, 250 k-points, 5 steps): 21 s on 4 vCPUs (AMD EPYC).", "r²SCAN relaxation (7 atoms, 588 k-points, 4 steps): 12 s on 16 vCPUs (AMD EPYC).", "r²SCAN single point with band energies (7 atoms, 288 k-points, bands at 153 k-points): 23 s on 4 vCPUs (AMD EPYC).", "Together these used 21 vCPU-minutes."]}}